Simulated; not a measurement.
{"formula": "MnSe", "space_group": "Fm-3m", "property": "band gap and magnetic moments under pressure", "method": {"name": "r²SCAN, from cells of slightly less and more volume with the shape and atoms relaxed, at 0 K", "program": "dft", "known_error": "In our tests of r²SCAN on nine mostly stiff crystals without moments, the gap's dE/d ln V was on average 1.0 eV from the measured one and its dE/dP 7 meV per GPa, though a soft crystal's error per GPa can be many times that, and those tests say nothing of a magnet's slopes."}, "notes": ["The remaining notes are on the crystal's structure and ground state.", "A real form can lie above another if it is made at high pressure or temperature. DFT can also misrank two forms, as r²SCAN puts rutile above anatase, and hcp Co above bcc.", "The competing phase MnSe in space group F-43m has its ions in tetrahedra, and isn't the usual form, which is rock salt.", "r²SCAN can choose the wrong magnetic order, or give one to a crystal that really has none."], "caution": "The crystal's structure or ground state is in some doubt; see the notes after the results.", "structure": {"cell": {"a": 5.423}, "sites": [["Mn", "4a", 0, 0, 0], ["Se", "4b", 0.5, 0.5, 0.5]], "relaxed_in": "r²SCAN", "starting_structure": "a measured one from the Crystallography Open Database"}, "values": {"gap_slope_with_pressure_meV_per_GPa": -44.3, "gap_slope_with_log_volume_eV": 3.2, "least_direct_gap_slope_with_log_volume_eV": 2.51, "log_moment_slope_with_log_volume": 0.21, "hydrostatic_bulk_modulus_GPa": 72.4}, "ground_state": {"method": "r²SCAN", "program": "dft", "energy_above_hull_meV_per_atom": 40, "band_gap_eV": 1.51, "magnetic_order": "antiferromagnetic"}, "notes_on_the_results": {"notes": ["With 2% less and more volume (steps of 0.02 in ln V), and the shape and atoms relaxed, in the same magnetic order, the pressure changes by +1.51 and −1.39 GPa, which is a bulk modulus of 72.4 GPa.", "The r²SCAN gap changes by −67 meV when squeezed and by +62 meV when stretched, so dE/d ln V is 3.20 eV and dE/dP is −44.3 meV per GPa.", "The least direct gap changes by −52 meV when squeezed and by +49 meV when stretched, so its dE/d ln V is 2.51 eV and its dE/dP is −34.8 meV per GPa.", "The integral of the spin density's size, which is 2.31 μB per atom, changes by −0.42% when squeezed and by +0.41% when stretched, so d ln m/d ln V is 0.21.", "The remaining notes are on the crystal's structure and ground state.", "The crystal lies 40 meV per atom above another structure of this formula, a measured one (COD 1010117) in space group F-43m.", "Without a U, the gap in r²SCAN of a compound with moments on an open d shell can be several times too narrow."]}, "run_times": {"this_property": ["r²SCAN relaxation in a fixed cell, 5 runs (4 atoms, 500 k-points, spin-polarised, 1 step): 7 to 17 s each on 4 vCPUs, summing to 49 s.", "r²SCAN single point with band energies, 3 runs (4 atoms, 500 k-points, bands at 36 k-points, spin-polarised): 8 to 9 s each on 4 vCPUs (AMD EPYC), summing to 26 s.", "Together these used 5.0 vCPU-minutes."]}}